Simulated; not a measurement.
{"formula": "CsVS2", "space_group": "C2/c", "property": "effective masses", "method": {"name": "r²SCAN+rVV10 without spin–orbit coupling or phonons, as the bare bands' conductivity masses, averaged over each edge's carriers at 300 K", "program": "The DFT code and BoltzTraP2 26.3.1"}, "notes": ["A carrier's mass is the harmonic mean over directions.", "The distance to the next band is the least at one k-point, among the states within 0.1 eV of the edge.", "Values are capped at 50 mₑ. A heavier mass is only rough, and the interpolation's noise can make it far too light.", "Coordinates of k are in the reciprocal axes of the conventional cell."], "caution": "Some of these results are doubtful; see the notes after them.", "structure": {"cell": {"a": 7.353, "b": 12.323, "c": 5.549, "beta": 111.68}, "sites": [["Cs", "4e", 0, 0.152, 0.25], ["V", "4e", 0, 0.5018, 0.25], ["S", "8f", 0.1839, 0.4009, 0.0939]], "relaxed_in": "r²SCAN+rVV10", "starting_structure": "a calculated one, made by putting other elements into a structure from the Materials Project or the Crystallography Open Database and relaxing it with the learned potential PET-OMat"}, "values": {"electron_mass_mₑ": 1.7, "electron_masses_by_direction_mₑ": {"along c": 0.59, "normal to the bc plane": 47, "along b": "over 50"}, "electron_density_of_states_mass_mₑ": 7.7, "effective_density_of_conduction_states_at_300_K_per_cm3": 5.3e+20, "conduction_bottom_at": "zone-boundary point k = (0.5, 0.5, 0)", "distance_to_the_next_conduction_band_eV": 0.79, "hole_mass_mₑ": 4.8, "hole_masses_by_direction_mₑ": {"along c": 1.9, "normal to the bc plane": 11, "along b": "over 50"}, "hole_density_of_states_mass_mₑ": 10, "effective_density_of_valence_states_at_300_K_per_cm3": 8e+20, "valence_top_at": "near k = (0.19, 1, −0.39)", "distance_to_the_next_valence_band_eV": 0.0}, "ground_state": {"method": "r²SCAN+rVV10", "program": "dft", "energy_above_hull_meV_per_atom": 66, "magnetic_order": "none"}, "notes_on_the_results": {"notes": ["Electrons, whose edge lies at the zone-boundary point k = (0.5, 0.5, 0): 0.59 mₑ along c, 47.2 normal to the bc plane and 330 along b, with a harmonic mean of 1.75. Their density-of-states mass, with all bands and valleys, is 7.68 mₑ. At the edge's own wavevector, the next band lies 1.04 eV higher. Among the states within 0.1 eV of the edge, that vertical distance falls to about 0.79 eV.", "Holes, whose edge lies at a point near k = (0.19, 1, −0.39): 1.94 mₑ along c, 10.9 normal to the bc plane and 68 along b, with a harmonic mean of 4.82. Their density-of-states mass, with all bands and valleys, is 10.1 mₑ. At the edge's own wavevector, the next band lies 0.22 eV lower. Among the states within 0.1 eV of the edge, that vertical distance falls to zero.", "HSE06 puts the conduction bottom near k = (0.52, 0.09, −0.01), so the electrons' masses may differ from these.", "The gap of these bands, 0.39 eV, is well under HSE06's with spin–orbit coupling, 1.59, so their edges may be other states than the real ones, or have other shapes.", "The remaining notes are on the crystal's structure and ground state.", "In r²SCAN+rVV10, a gap as narrow as this crystal's is often half the real one, or less."], "on_the_method": {"known_error": "We have no test on bands as narrow as its holes', whose masses depend strongly on the functional, and whose real carriers often hop as small polarons."}}, "run_times": {"this_property": ["r²SCAN+rVV10 single point with band energies, 5 runs (8 atoms, 120 k-points): from 3 s (bands at 69 k-points) to 16 s (bands at 320 k-points) on 16 vCPUs, summing to 53 s.", "r²SCAN+rVV10 single point with band energies (8 atoms, 120 k-points, bands at 2 k-points): 12 s on 4 vCPUs (Intel Xeon).", "BoltzTraP2, band interpolation and Boltzmann transport (8 atoms, 3 bands, 592 irreducible k-points): 8 s on 4 vCPUs (AMD EPYC).", "Together these used 15 vCPU-minutes."]}}